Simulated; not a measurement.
{"formula": "Y3Sn2", "space_group": "P4/mbm", "property": "altermagnetism and spin splitting", "method": {"name": "r²SCAN", "program": "dft", "known_error": "Its classing of a given order agreed with a second analysis for all 137 antiferromagnets in our tests, so it is as sure as the calculated order and structure."}, "notes": ["The values leave out spin–orbit coupling."], "caution": "The crystal's structure or ground state is in some doubt; see the notes after the results.", "structure": {"cell": {"a": 8.036, "c": 4.421}, "sites": [["Y", "2a", 0, 0, 0], ["Y", "4h", 0.1692, 0.6692, 0.5], ["Sn", "4g", 0.3677, 0.8677, 0]], "relaxed_in": "r²SCAN", "starting_structure": "a calculated one from the Alexandria database"}, "values": {"is_altermagnet": false, "largest_spin_moment_within_a_sphere_μB": 0.08}, "ground_state": {"method": "r²SCAN", "program": "dft", "energy_above_hull_meV_per_atom": 79, "magnetic_order": "antiferromagnetic"}, "notes_on_the_results": {"notes": ["In the calculated order, spins are opposed in all of the Y2–Y2 pairs at 3.85 Å and in half at 4.22 Å. An element's sites are numbered as they come in the structure. The real crystal's pattern can be another.", "It isn't an altermagnet, since an inversion takes one spin's atoms to the other's, which makes the two spins' bands the same at every k-point. None of the orders that were searched is one.", "The remaining notes are on the crystal's structure and ground state.", "Only some starts reach its moments, and DFT often gives such a metal moments that the real one lacks, so this one's may not be real."]}}